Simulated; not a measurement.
{"series": "The ions of WHFₙ, in the gas", "what_changes": "the number of F ligands, n", "about": "These values are gathered from the members' own records, and the series may have further members that aren't given here. A pair of members is compared in the methods that have both. The methods disagree on it if two put it in opposite orders, each by more than any stated margin, and it's otherwise too close to tell if one is within that margin. Signs are counted likewise. A percentage is null where the mean size is within the margin. Agreement between methods doesn't show that they're right.", "quantities": [{"quantity": "the vertical ionisation energy, in eV", "methods_and_checks": ["Single points in PySCF, in a triple-zeta basis with diffuse functions (quadruple zeta for CCSD(T)), on ωB97X-D3(BJ) structures, with a shared spin–orbit shift and, unless the value is vertical, zero-point energy. A member may never have been made. The check that follows covers only the members that are marked as within it. On 24 measured vertical ionisation energies of transition metals' compounds (d⁰ and d¹⁰ halides and oxides, metallocenes and two carbonyls), ωB97M-V is off by a mean of 0.22 eV (2.3%), which passes the limit of 5% that was set beforehand, as do its trends."], "members": [{"member": "WH", "note": "The spin–orbit shift, which is only rough for a transition metal's ions, is 0.22 eV for this value.", "ωB97M-V": 7.93, "PBE0-D3(BJ)": 8.13, "r²SCAN-D4": 8.22, "B2GP-PLYP-D3(BJ)": 7.91, "CCSD(T)": 7.98}, {"member": "WHF", "ωB97M-V": 8.48, "PBE0-D3(BJ)": 8.58, "r²SCAN-D4": 8.55, "B2GP-PLYP-D3(BJ)": 8.44, "CCSD(T)": 8.47}, {"member": "WHF2", "note": "The doublet of WHF2 lies too close to its quartet to be sure of its spin.", "ωB97M-V": 8.7, "PBE0-D3(BJ)": 8.75, "r²SCAN-D4": 8.61, "B2GP-PLYP-D3(BJ)": 8.64, "CCSD(T)": 8.66}, {"member": "WHF3", "ωB97M-V": 9.1, "PBE0-D3(BJ)": 9.08, "r²SCAN-D4": 8.89, "B2GP-PLYP-D3(BJ)": 9.0, "CCSD(T)": 9.04}, {"member": "WHF4", "ωB97M-V": 9.69, "PBE0-D3(BJ)": 9.56, "r²SCAN-D4": 9.25, "B2GP-PLYP-D3(BJ)": 9.46, "CCSD(T)": 9.52}, {"member": "WHF5", "ωB97M-V": 13.02, "PBE0-D3(BJ)": 12.75, "r²SCAN-D4": 12.42, "B2GP-PLYP-D3(BJ)": 12.79, "CCSD(T)": 12.96}], "agreement": {"margin": 0.05, "all methods": {"on_each_member's_sign": {"agree": 6, "disagree": 0}, "on_each_pair's_order": {"agree": 15, "disagree": 0}}, "PBE0-D3(BJ) against ωB97M-V": {"on_each_member's_sign": {"agree": 6, "disagree": 0}, "on_each_pair's_order": {"agree": 15, "disagree": 0}, "mean_difference": -0.0117, "mean_absolute_difference_as_percent_of_the_mean_size": 1.4, "mean_absolute_difference_in_changes_between_members_as_percent_of_their_mean_size": 10.5}, "r²SCAN-D4 against ωB97M-V": {"on_each_member's_sign": {"agree": 6, "disagree": 0}, "on_each_pair's_order": {"agree": 15, "disagree": 0}, "mean_difference": -0.163, "mean_absolute_difference_as_percent_of_the_mean_size": 3.0, "mean_absolute_difference_in_changes_between_members_as_percent_of_their_mean_size": 20.7}, "B2GP-PLYP-D3(BJ) against ωB97M-V": {"on_each_member's_sign": {"agree": 6, "disagree": 0}, "on_each_pair's_order": {"agree": 15, "disagree": 0}, "mean_difference": -0.113, "mean_absolute_difference_as_percent_of_the_mean_size": 1.2, "mean_absolute_difference_in_changes_between_members_as_percent_of_their_mean_size": 5.6}, "CCSD(T) against ωB97M-V": {"on_each_member's_sign": {"agree": 6, "disagree": 0}, "on_each_pair's_order": {"agree": 15, "disagree": 0}, "mean_difference": -0.0483, "mean_absolute_difference_as_percent_of_the_mean_size": 0.7, "mean_absolute_difference_in_changes_between_members_as_percent_of_their_mean_size": 4.3}}}, {"quantity": "the adiabatic ionisation energy, in eV", "methods_and_checks": ["Single points in PySCF, in a triple-zeta basis with diffuse functions (quadruple zeta for CCSD(T)), on ωB97X-D3(BJ) structures, with a shared spin–orbit shift and, unless the value is vertical, zero-point energy. A member may never have been made. Each ion has the lowest form that any start reached. Other isomers weren't searched for, and may lie lower. The check that follows covers only the members that are marked as within it. On 23 measured adiabatic ionisation energies of transition metals' compounds (small oxides, carbonyls, Cp compounds and three monofluorides), ωB97M-V is off by a mean of 0.22 eV (2.9%), which passes the limit of 5% that was set beforehand, as do its trends."], "members": [{"member": "WH", "note": "The spin–orbit shift, which is only rough for a transition metal's ions, is 0.23 eV for this value.", "ωB97M-V": 7.92, "PBE0-D3(BJ)": 8.12, "r²SCAN-D4": 8.21, "B2GP-PLYP-D3(BJ)": 7.9, "CCSD(T)": 7.98}, {"member": "WHF", "ωB97M-V": 8.26, "PBE0-D3(BJ)": 8.35, "r²SCAN-D4": 8.33, "B2GP-PLYP-D3(BJ)": 8.24, "CCSD(T)": 8.3}, {"member": "WHF2", "note": "The doublet of WHF2 lies too close to its quartet to be sure of its spin.", "ωB97M-V": 8.21, "PBE0-D3(BJ)": 8.23, "r²SCAN-D4": 8.12, "B2GP-PLYP-D3(BJ)": 8.14, "CCSD(T)": 8.19}, {"member": "WHF3", "ωB97M-V": 8.66, "PBE0-D3(BJ)": 8.61, "r²SCAN-D4": 8.45, "B2GP-PLYP-D3(BJ)": 8.59, "CCSD(T)": 8.66}, {"member": "WHF4", "ωB97M-V": 9.05, "PBE0-D3(BJ)": 8.88, "r²SCAN-D4": 8.67, "B2GP-PLYP-D3(BJ)": 8.9, "CCSD(T)": 8.98}, {"member": "WHF5", "note": "WHF5⁺ has 1 stretched or broken W–H bond (2.94 Å) and 1 new F–H contact at a bonding distance (0.94 Å). So this value isn't comparable with an intact ion's.", "ωB97M-V": 8.86, "PBE0-D3(BJ)": 8.96, "r²SCAN-D4": 9.2, "B2GP-PLYP-D3(BJ)": 8.95, "CCSD(T)": 8.92}], "agreement": {"margin": 0.05, "all methods": {"on_each_member's_sign": {"agree": 6, "disagree": 0}, "on_each_pair's_order": {"agree": 12, "disagree": 2, "too_close_to_tell": 1}}, "PBE0-D3(BJ) against ωB97M-V": {"on_each_member's_sign": {"agree": 6, "disagree": 0}, "on_each_pair's_order": {"agree": 13, "disagree": 1, "too_close_to_tell": 1}, "mean_difference": 0.0317, "mean_absolute_difference_as_percent_of_the_mean_size": 1.2, "mean_absolute_difference_in_changes_between_members_as_percent_of_their_mean_size": 29.6}, "r²SCAN-D4 against ωB97M-V": {"on_each_member's_sign": {"agree": 6, "disagree": 0}, "on_each_pair's_order": {"agree": 12, "disagree": 2, "too_close_to_tell": 1}, "mean_difference": 0.00333, "mean_absolute_difference_as_percent_of_the_mean_size": 2.7, "mean_absolute_difference_in_changes_between_members_as_percent_of_their_mean_size": 65.8}, "B2GP-PLYP-D3(BJ) against ωB97M-V": {"on_each_member's_sign": {"agree": 6, "disagree": 0}, "on_each_pair's_order": {"agree": 13, "disagree": 0, "too_close_to_tell": 2}, "mean_difference": -0.04, "mean_absolute_difference_as_percent_of_the_mean_size": 0.8, "mean_absolute_difference_in_changes_between_members_as_percent_of_their_mean_size": 17.5}, "CCSD(T) against ωB97M-V": {"on_each_member's_sign": {"agree": 6, "disagree": 0}, "on_each_pair's_order": {"agree": 14, "disagree": 0, "too_close_to_tell": 1}, "mean_difference": 0.0117, "mean_absolute_difference_as_percent_of_the_mean_size": 0.5, "mean_absolute_difference_in_changes_between_members_as_percent_of_their_mean_size": 11.6}}}, {"quantity": "the adiabatic electron affinity, in eV", "methods_and_checks": ["Single points in PySCF, in a triple-zeta basis with diffuse functions (quadruple zeta for CCSD(T)), on ωB97X-D3(BJ) structures, with a shared spin–orbit shift and, unless the value is vertical, zero-point energy. A member may never have been made. Each ion has the lowest form that any start reached. Other isomers weren't searched for, and may lie lower. The check that follows covers only the members that are marked as within it. On 36 measured adiabatic electron affinities of transition metals' compounds (mostly oxides and carbonyls, with only two halides), ωB97M-V is off by a mean of 0.20 eV (9.8%), which passes the limit of 12% that was set beforehand, as do its trends."], "members": [{"member": "WH", "note": "The spin–orbit shift, which is only rough for a transition metal's ions, is 0.19 eV for this value. In the reference determinant of B2GP-PLYP-D3(BJ), WH⁻ is a mixture of spins (⟨S²⟩ is 6.48, against 6.00 for a pure quintet), which makes B2GP-PLYP-D3(BJ) less sure.", "ωB97M-V": 0.99, "PBE0-D3(BJ)": 0.74, "r²SCAN-D4": 0.75, "B2GP-PLYP-D3(BJ)": 0.84, "CCSD(T)": 1.02}, {"member": "WHF", "note": "The methods disagree on the spin of WHF⁻: the sextet is lower in PBE0-D3(BJ) and r²SCAN-D4, by up to 0.13 eV. The relaxed WHF⁻ is taken as the quartet in every method.", "ωB97M-V": 1.25, "PBE0-D3(BJ)": 1.0, "r²SCAN-D4": 0.94, "B2GP-PLYP-D3(BJ)": 1.12, "CCSD(T)": 1.25}, {"member": "WHF2", "note": "The doublet of WHF2 lies too close to its quartet to be sure of its spin. The singlet of WHF2⁻ lies too close to its triplet to be sure of its spin.", "ωB97M-V": 1.19, "PBE0-D3(BJ)": 1.01, "r²SCAN-D4": 1.04, "B2GP-PLYP-D3(BJ)": 1.17, "CCSD(T)": 1.23}, {"member": "WHF3", "note": "The methods disagree on the spin of WHF3⁻: the quartet is lower in PBE0-D3(BJ), by up to 0.02 eV. The relaxed WHF3⁻ is taken as the doublet in every method.", "ωB97M-V": 1.48, "PBE0-D3(BJ)": 1.27, "r²SCAN-D4": 1.29, "B2GP-PLYP-D3(BJ)": 1.44, "CCSD(T)": 1.55}, {"member": "WHF4", "ωB97M-V": 2.37, "PBE0-D3(BJ)": 2.24, "r²SCAN-D4": 2.09, "B2GP-PLYP-D3(BJ)": 2.29, "CCSD(T)": 2.4}, {"member": "WHF5", "ωB97M-V": 3.17, "PBE0-D3(BJ)": 2.92, "r²SCAN-D4": 2.68, "B2GP-PLYP-D3(BJ)": 3.04, "CCSD(T)": 3.16}], "agreement": {"margin": 0.05, "all methods": {"on_each_member's_sign": {"agree": 6, "disagree": 0}, "on_each_pair's_order": {"agree": 14, "disagree": 1}}, "PBE0-D3(BJ) against ωB97M-V": {"on_each_member's_sign": {"agree": 6, "disagree": 0}, "on_each_pair's_order": {"agree": 14, "disagree": 0, "too_close_to_tell": 1}, "mean_difference": -0.212, "mean_absolute_difference_as_percent_of_the_mean_size": 12.2, "mean_absolute_difference_in_changes_between_members_as_percent_of_their_mean_size": 5.8}, "r²SCAN-D4 against ωB97M-V": {"on_each_member's_sign": {"agree": 6, "disagree": 0}, "on_each_pair's_order": {"agree": 14, "disagree": 1}, "mean_difference": -0.277, "mean_absolute_difference_as_percent_of_the_mean_size": 15.9, "mean_absolute_difference_in_changes_between_members_as_percent_of_their_mean_size": 14.3}, "B2GP-PLYP-D3(BJ) against ωB97M-V": {"on_each_member's_sign": {"agree": 6, "disagree": 0}, "on_each_pair's_order": {"agree": 14, "disagree": 0, "too_close_to_tell": 1}, "mean_difference": -0.0917, "mean_absolute_difference_as_percent_of_the_mean_size": 5.3, "mean_absolute_difference_in_changes_between_members_as_percent_of_their_mean_size": 6.6}, "CCSD(T) against ωB97M-V": {"on_each_member's_sign": {"agree": 6, "disagree": 0}, "on_each_pair's_order": {"agree": 14, "disagree": 0, "too_close_to_tell": 1}, "mean_difference": 0.0267, "mean_absolute_difference_as_percent_of_the_mean_size": 1.7, "mean_absolute_difference_in_changes_between_members_as_percent_of_their_mean_size": 3.5}}}, {"quantity": "the peak of the total cross section for ionisation by electrons, in Å²", "methods_and_checks": ["The binary-encounter-Bethe (BEB) model, on PySCF's Hartree–Fock orbitals with its threshold moved to DFT's ionisation energy, or on G₀W₀'s levels from ωB97X-D3(BJ). Both have core potentials beyond Ne. On 1 measured peak cross section of a transition metal's compound, BEB on Hartree–Fock's levels is off by 0.30 Å² (2.0%), but that is too few to judge."], "members": [{"member": "WH", "BEB on Hartree–Fock's levels": 7.62, "BEB on G₀W₀'s levels": 8.11}, {"member": "WHF", "BEB on Hartree–Fock's levels": 6.7, "BEB on G₀W₀'s levels": 7.77}, {"member": "WHF2", "note": "The doublet of WHF2 lies too close to its quartet to be sure of its spin.", "BEB on Hartree–Fock's levels": 6.82, "BEB on G₀W₀'s levels": 8.09}, {"member": "WHF3", "BEB on Hartree–Fock's levels": 7.49, "BEB on G₀W₀'s levels": 8.83}, {"member": "WHF4", "BEB on Hartree–Fock's levels": 7.69, "BEB on G₀W₀'s levels": 9.4}, {"member": "WHF5", "BEB on Hartree–Fock's levels": 8.27, "BEB on G₀W₀'s levels": 10.2}], "agreement": {"BEB on G₀W₀'s levels against BEB on Hartree–Fock's levels": {"on_each_member's_sign": {"agree": 6, "disagree": 0}, "on_each_pair's_order": {"agree": 14, "disagree": 1}, "mean_difference": 1.3, "mean_absolute_difference_as_percent_of_the_mean_size": 17.5, "mean_absolute_difference_in_changes_between_members_as_percent_of_their_mean_size": 86.8}}}, {"quantity": "the mean static electronic polarisability, in Å³", "methods_and_checks": ["ωB97M-V without its VV10 term, in PySCF, with all electrons in x2c-TZVPPall and diffuse functions. The polarisability is the electronic part alone, from the dipole in small static fields. The check that follows covers only the members that are marked as within it. On 16 measured polarisabilities (of hydrides, halides, three metallocenes and OsO4), ωB97M-V is off by a mean of 0.31 Å³ (3.6%), which passes the limit of 6% that was set beforehand, as do its trends."], "members": [{"member": "WH", "ωB97M-V": 9.4}, {"member": "WHF", "ωB97M-V": 7.49}, {"member": "WHF2", "note": "The doublet of WHF2 lies too close to its quartet to be sure of its spin.", "ωB97M-V": 6.37}, {"member": "WHF3", "ωB97M-V": 5.91}, {"member": "WHF4", "ωB97M-V": 6.3}, {"member": "WHF5", "ωB97M-V": 6.85}]}]}